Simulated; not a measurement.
{"formula": "Ti4MnPd", "space_group": "P4/mmm", "property": "altermagnetism and spin splitting", "method": {"name": "r²SCAN", "program": "dft", "known_error": "Its classing of a given order agreed with a second analysis for all 137 antiferromagnets in our tests, so it is as sure as the calculated order and structure."}, "notes": ["The remaining notes are on the crystal's structure and ground state.", "r²SCAN can give a metal moments that are too large, or that the real one lacks, and can choose the wrong order."], "values": {"is_altermagnet": false, "largest_spin_moment_within_a_sphere_μB": 2.79}, "structure": {"cell": {"a": 3.124, "c": 9.611}, "sites": [["Ti", "2g", 0, 0, 0.3321], ["Ti", "2h", 0.5, 0.5, 0.1542], ["Mn", "1a", 0, 0, 0], ["Pd", "1d", 0.5, 0.5, 0.5]], "relaxed_in": "r²SCAN", "starting_structure": "a calculated one from the Alexandria database"}, "ground_state": {"method": "r²SCAN", "program": "dft", "energy_above_hull_meV_per_atom": 45, "magnetic_order": "antiferromagnetic"}, "notes_on_the_results": {"notes": ["In the calculated order, spins are parallel out to 9.37 Å, and opposed in all of the Mn–Mn pairs at 9.61 Å and in none at 9.88 Å. The real crystal's pattern can be another.", "It isn't an altermagnet, since a translation takes one spin's atoms to the other's, which makes the two spins' bands the same at every k-point. None of the orders that were searched is one."]}}